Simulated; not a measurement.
{"material": "In(101) on B-ended AlB₂(0001) (aluminium diboride structure)", "family": "metal films on borides", "design": {"metal": "In(101)", "substrate": "AlB2(0001):B"}, "interface": "In(101) on B-ended AlB₂(0001) (aluminium diboride structure)", "metal_structure": "body-centred tetragonal", "model": "A clean film on a clean face, at 0 K. It is strained to a common cell with at least six of its atoms to a layer, and never to a smaller one or a multiple of that, even where the two lattices match, so it usually meets the face at many different sites. The work of adhesion is the work to part them, or twice the metal's surface energy if that is less. The contact angle follows from it by the Young–Dupré equation.", "method": "r²SCAN+rVV10 with PAW at 450 eV, in the DFT code. The learned potential PET-MAD searched for the face's reconstruction and the film's placing, and DFT relaxed the lowest that it found, with the ceramic's lower half held and the film's outer layers rigid. There is no dipole correction. Each material's crystal and surface energy, and an insulator's band edges, were calculated once beforehand, and aren't among this design's timed runs.", "check_against_measurements": {"summary": "The work of adhesion was compared with published wetting, mostly read at second hand (Samsonov 1973, Passerone 2006 and 2007, and others). Nearly all is of liquid drops, whose works were divided by 0.78, the median ratio of the liquids' measured tensions to the calculated surface energies. On 18 pairs, changes were 1.21 J/m² off, against 1.36 for predicting none. All 18 were calculated to wet fully, though 13 were measured at over 90°, perhaps on oxidised faces. Each value is then twice the metal's surface energy, whatever the substrate. With one disputed pair, Cu on TiB₂, the method is no better than predicting no change. The height is unchecked. Those pairs are all on TiB₂, ZrB₂ and HfB₂, so the other borides are unchecked, as are films of Sb, Bi and compounds.", "properties": {"work of adhesion": {"bar": "missed, with an error in a change of 1.21 J/m² where at most 0.45 was allowed, and 55% of signs right where 80% were needed", "least_change_taken_as_resolved": "1.3 J/m²"}}}, "known_limit": "The work to part is the strained film's, while the metal's surface energy is the unstrained one. The contact angle, the cap on the work of adhesion and any interface energy therefore mix the two, and may be biased where the strain changes the film's area by over 5%, as it does in this cell. The size of that bias wasn't calculated.", "warnings": ["This face's ending names its highest atoms, or an ionic crystal's highest cation, which needn't make up its whole outer plane."], "work_of_adhesion_J_per_m2": 1.03, "work_to_part_J_per_m2": 1.42, "work_to_part_before_sides_relax_J_per_m2": 1.57, "work_to_part_by_PET_MAD_J_per_m2": 1.14, "given_back_as_sides_relax_J_per_m2": {"film": 0.12, "ceramic": 0.02}, "contact_angle_degrees": 0, "metal_surface_energy_J_per_m2": 0.52, "ceramic_surface_energy_mean_of_both_faces_J_per_m2": 1.58, "first_layer_above_highest_ceramic_atom_angstrom": 2.36, "first_layer_to_nearest_ceramic_atom": {"In–B": {"least_angstrom": 2.48, "mean_angstrom": 2.52, "film_atoms": 7, "film_atoms_near_the_least": 7, "near_means_within_angstrom": 0.35}, "In–Al": {"least_angstrom": 3.59, "mean_angstrom": 3.98, "film_atoms": 7, "film_atoms_near_the_least": 1, "near_means_within_angstrom": 0.35}}, "in_the_top_angstrom_of_a_cell_of_the_bare_face": "2 B", "area_angstrom2": 69.8, "film_principal_strains": [0.0514, -0.001], "angle_as_laid_between_film_shortest_in_plane_bond_and_face_shortest_repeat_degrees": 19.1, "k_mesh": [3, 3, 1], "crystals": ["AlB₂ is indexed in P6/mmm, with a = 2.994 Å, c = 3.259 Å, as DFT relaxed it. It started from the Materials Project's entry mp-944, which PET-MAD relaxed first."], "structure_relaxed_by_PET_MAD": {"cell_angstrom": [[8.981, 0.0, 0.0], [4.49, 7.777, 0.0], [0.0, 0.0, 29.629]], "elements": ["B", "B", "B", "B", "B", "B", "B", "B", "B", "B", "B", "B", "B", "B", "B", "B", "B", "B", "Al", "Al", "Al", "Al", "Al", "Al", "Al", "Al", "Al", "B", "B", "B", "B", "B", "B", "B", "B", "B", "B", "B", "B", "B", "B", "B", "B", "B", "B", "Al", "Al", "Al", "Al", "Al", "Al", "Al", "Al", "Al", "B", "B", "B", "B", "B", "B", "B", "B", "B", "B", "B", "B", "B", "B", "B", "B", "B", "B", "Al", "Al", "Al", "Al", "Al", "Al", "Al", "Al", "Al", "In", "In", "In", "In", "In", "In", "In", "In", "In", "In", "In", "In", "In", "In", "In", "In", "In", "In", "In", "In", "In", "In", "In", "In", "In", "In", "In", "In"], "positions_angstrom": [[5.995, 6.913, 13.731], [3.001, 1.72, 13.72], [4.499, 4.313, 13.725], [8.98, 6.909, 13.723], [5.991, 1.726, 13.711], [7.49, 4.313, 13.711], [11.979, 6.911, 13.734], [8.983, 1.72, 13.711], [10.476, 4.312, 13.724], [4.496, 6.04, 13.709], [1.509, 0.859, 13.729], [2.995, 3.451, 13.716], [7.486, 6.049, 13.722], [4.493, 0.854, 13.72], [5.989, 3.452, 13.729], [10.484, 6.043, 13.716], [7.489, 0.852, 13.733], [8.989, 3.451, 13.726], [0.006, -0.01, 12.208], [1.494, 2.582, 12.204], [2.995, 5.182, 12.211], [2.997, -0.002, 12.17], [4.486, 2.593, 12.204], [5.997, 5.182, 12.208], [5.989, 0.004, 12.208], [7.487, 2.587, 12.209], [8.988, 5.188, 12.208], [5.991, 6.909, 10.516], [3.0, 1.726, 10.515], [4.496, 4.317, 10.521], [8.987, 6.907, 10.515], [5.994, 1.724, 10.517], [7.489, 4.316, 10.516], [11.98, 6.909, 10.522], [8.986, 1.725, 10.516], [10.483, 4.317, 10.52], [4.496, 6.045, 10.516], [1.502, 0.862, 10.516], [3.0, 3.454, 10.516], [7.489, 6.043, 10.515], [4.499, 0.86, 10.515], [5.994, 3.452, 10.52], [10.484, 6.044, 10.517], [7.491, 0.86, 10.521], [8.986, 3.452, 10.52], [0.0, 0.0, 8.888], [1.497, 2.592, 8.888], [2.994, 5.185, 8.888], [2.994, 0.0, 8.888], [4.49, 2.592, 8.888], [5.987, 5.185, 8.888], [5.987, 0.0, 8.888], [7.484, 2.592, 8.888], [8.981, 5.185, 8.888], [5.989, 6.913, 7.261], [2.995, 1.728, 7.261], [4.492, 4.321, 7.261], [8.982, 6.913, 7.261], [5.989, 1.728, 7.261], [7.486, 4.321, 7.261], [11.976, 6.913, 7.261], [8.982, 1.728, 7.261], [10.479, 4.321, 7.261], [4.492, 6.05, 7.26], [1.499, 0.865, 7.26], [2.996, 3.457, 7.26], [7.486, 6.05, 7.26], [4.492, 0.865, 7.26], [5.989, 3.457, 7.26], [10.479, 6.05, 7.26], [7.486, 0.865, 7.26], [8.983, 3.457, 7.26], [4.5, 7.772, 5.5], [1.507, 2.587, 5.5], [3.004, 5.18, 5.5], [7.494, 7.772, 5.5], [4.5, 2.587, 5.5], [5.997, 5.18, 5.5], [10.487, 7.772, 5.5], [7.494, 2.587, 5.5], [8.991, 5.18, 5.5], [9.447, 2.229, 16.066], [12.692, 3.388, 16.07], [15.949, 4.468, 16.086], [13.304, 6.63, 16.079], [19.156, 5.55, 16.089], [16.519, 7.788, 15.757], [15.249, 1.213, 16.083], [15.85, 2.934, 18.864], [10.05, 4.023, 18.865], [13.266, 5.127, 18.874], [19.655, 7.382, 18.807], [16.475, 6.316, 18.752], [13.91, 8.44, 18.813], [12.601, 1.795, 18.792], [16.476, 1.089, 21.43], [10.703, 2.2, 21.43], [13.91, 3.312, 21.43], [11.344, 5.534, 21.43], [17.118, 4.422, 21.43], [14.552, 6.645, 21.43], [17.759, 7.756, 21.43], [17.697, 2.751, 24.129], [11.924, 3.862, 24.129], [15.131, 4.973, 24.129], [12.565, 7.195, 24.129], [18.338, 6.084, 24.129], [15.772, 8.306, 24.129], [14.489, 1.64, 24.129]]}, "structure_relaxed_by_DFT": {"cell_angstrom": [[8.981, 0.0, 0.0], [4.49, 7.777, 0.0], [0.0, 0.0, 29.629]], "elements": ["B", "B", "B", "B", "B", "B", "B", "B", "B", "B", "B", "B", "B", "B", "B", "B", "B", "B", "Al", "Al", "Al", "Al", "Al", "Al", "Al", "Al", "Al", "B", "B", "B", "B", "B", "B", "B", "B", "B", "B", "B", "B", "B", "B", "B", "B", "B", "B", "Al", "Al", "Al", "Al", "Al", "Al", "Al", "Al", "Al", "B", "B", "B", "B", "B", "B", "B", "B", "B", "B", "B", "B", "B", "B", "B", "B", "B", "B", "Al", "Al", "Al", "Al", "Al", "Al", "Al", "Al", "Al", "In", "In", "In", "In", "In", "In", "In", "In", "In", "In", "In", "In", "In", "In", "In", "In", "In", "In", "In", "In", "In", "In", "In", "In", "In", "In", "In", "In"], "positions_angstrom": [[5.988, 6.906, 13.702], [2.99, 1.717, 13.691], [4.489, 4.311, 13.695], [8.972, 6.91, 13.702], [5.982, 1.722, 13.704], [7.48, 4.314, 13.703], [11.971, 6.907, 13.706], [8.979, 1.716, 13.697], [10.467, 4.31, 13.7], [4.489, 6.04, 13.698], [1.496, 0.853, 13.7], [2.987, 3.445, 13.707], [7.48, 6.048, 13.695], [4.481, 0.857, 13.697], [5.982, 3.452, 13.7], [10.471, 6.043, 13.705], [7.48, 0.853, 13.705], [8.982, 3.448, 13.703], [-0.004, -0.013, 12.238], [1.486, 2.582, 12.234], [2.987, 5.178, 12.25], [2.99, -0.006, 12.199], [4.482, 2.59, 12.235], [5.99, 5.177, 12.237], [5.984, -0.0, 12.242], [7.481, 2.584, 12.249], [8.981, 5.181, 12.24], [5.985, 6.91, 10.517], [2.994, 1.726, 10.516], [4.489, 4.318, 10.524], [8.981, 6.908, 10.52], [5.988, 1.724, 10.516], [7.482, 4.317, 10.514], [11.974, 6.909, 10.528], [8.98, 1.726, 10.514], [10.478, 4.318, 10.525], [4.488, 6.046, 10.515], [1.495, 0.863, 10.518], [2.994, 3.454, 10.517], [7.482, 6.045, 10.516], [4.491, 0.861, 10.518], [5.988, 3.453, 10.526], [10.476, 6.045, 10.516], [7.483, 0.863, 10.526], [8.978, 3.454, 10.526], [0.0, 0.0, 8.888], [1.497, 2.592, 8.888], [2.994, 5.185, 8.888], [2.994, 0.0, 8.888], [4.49, 2.592, 8.888], [5.987, 5.185, 8.888], [5.987, 0.0, 8.888], [7.484, 2.592, 8.888], [8.981, 5.185, 8.888], [5.989, 6.913, 7.261], [2.995, 1.728, 7.261], [4.492, 4.321, 7.261], [8.982, 6.913, 7.261], [5.989, 1.728, 7.261], [7.486, 4.321, 7.261], [11.976, 6.913, 7.261], [8.982, 1.728, 7.261], [10.479, 4.321, 7.261], [4.492, 6.05, 7.26], [1.499, 0.865, 7.26], [2.996, 3.457, 7.26], [7.486, 6.05, 7.26], [4.492, 0.865, 7.26], [5.989, 3.457, 7.26], [10.479, 6.05, 7.26], [7.486, 0.865, 7.26], [8.983, 3.457, 7.26], [4.5, 7.772, 5.5], [1.507, 2.587, 5.5], [3.004, 5.18, 5.5], [7.494, 7.772, 5.5], [4.5, 2.587, 5.5], [5.997, 5.18, 5.5], [10.487, 7.772, 5.5], [7.494, 2.587, 5.5], [8.991, 5.18, 5.5], [9.447, 2.256, 16.096], [12.753, 3.425, 16.099], [15.927, 4.465, 16.122], [13.271, 6.676, 16.109], [19.169, 5.521, 16.118], [16.516, 7.794, 15.792], [15.283, 1.188, 16.118], [15.882, 2.911, 18.952], [10.058, 4.006, 18.947], [13.267, 5.13, 18.96], [19.646, 7.378, 18.9], [16.492, 6.31, 18.833], [13.899, 8.412, 18.904], [12.613, 1.819, 18.873], [16.469, 1.086, 21.519], [10.696, 2.197, 21.519], [13.903, 3.308, 21.519], [11.337, 5.53, 21.519], [17.11, 4.419, 21.519], [14.545, 6.641, 21.519], [17.752, 7.752, 21.519], [17.69, 2.747, 24.218], [11.916, 3.858, 24.218], [15.124, 4.969, 24.218], [12.558, 7.191, 24.218], [18.331, 6.08, 24.218], [15.765, 8.302, 24.218], [14.482, 1.636, 24.218]]}, "work_of_adhesion_is_capped": "The calculated work to part is larger than the metal's own work of cohesion, so the work of adhesion is the latter. The work to part is the interface's, and a margin of under about 0.1 J/m² doesn't settle which would break first.", "run_times": ["search of a film's placings with PET-MAD (109 atoms): 72 s on 16 vCPUs (AMD EPYC).", "r²SCAN+rVV10 relaxation of a slab, 5 runs (28 to 109 atoms): 41 to 139 s each on 16 vCPUs (AMD EPYC, Intel Xeon)."]}